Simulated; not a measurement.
{"formula": "La4CuN2", "space_group": "Cmcm", "property": "electric field gradients and quadrupole couplings", "method": {"name": "r²SCAN", "program": "dft", "known_error": "In our tests on 74 crystals, none a known magnet or with a U, 83 quadrupole couplings lay typically 10% from the measured ones, but small ones can be far off, and in four salts with nearly degenerate d orbitals Fe's Mössbauer splittings were mostly 1.6 to 3 times too large."}, "notes": ["The gradients are for atoms at rest. Vzz is the tensor's principal value of largest size. A coupling is the size of eQVzz/h, for the isotope's tabulated quadrupole moment Q (Stone, IAEA, INDC(NDS)-0833, 2021). A site's number counts its element's sites in the structure's order.", "At La1, La2, La3 and N, a coarser mesh of k-points may change the gradient by up to a quarter, or by 0.04 × 10²¹ V/m² where it is small.", "The gradients are those of the magnetic state, whose order, uneven filling of the orbitals or slight distortion can give a site a gradient or an asymmetry that the structure's symmetry forbids. Where it makes a site's atoms differ, the largest is given. An NQR line leaves out the hyperfine field of that order, which would split it.", "The remaining notes are on the crystal's structure and ground state.", "r²SCAN can give a metal moments that are too large, or that the real one lacks, and can choose the wrong order."], "caution": "Some of these results are doubtful; see the notes after them.", "values": {"sites": {"La1": {"Vzz_1e21_V_per_m2": 19.4, "asymmetry": 0.05, "isotope": "139La", "quadrupole_coupling_size_MHz": 96.6, "highest_NQR_line_MHz": 20.7}, "La2": {"Vzz_1e21_V_per_m2": -17.0, "asymmetry": 0.34, "isotope": "139La", "quadrupole_coupling_size_MHz": 84.7, "highest_NQR_line_MHz": 17.9}, "La3": {"Vzz_1e21_V_per_m2": 8.43, "asymmetry": 0.81, "isotope": "139La", "quadrupole_coupling_size_MHz": 42.0, "highest_NQR_line_MHz": 8.37}, "Cu": {"Vzz_1e21_V_per_m2": 5.81, "asymmetry": 0.8, "Vzz_axis": "along a", "isotope": "63Cu", "quadrupole_coupling_size_MHz": 30.9, "highest_NQR_line_MHz": 17.0}, "N": {"Vzz_1e21_V_per_m2": 1.17, "asymmetry": 0.22, "isotope": "14N", "quadrupole_coupling_size_MHz": 0.577, "highest_NQR_line_MHz": 0.464}}}, "structure": {"cell": {"a": 3.746, "b": 12.619, "c": 13.652}, "sites": [["La", "4a", 0, 0, 0], ["La", "4c", 0, 0.4345, 0.25], ["La", "8f", 0, 0.2638, 0.6098], ["Cu", "4c", 0, 0.1078, 0.25], ["N", "8f", 0, 0.3592, 0.0499]], "relaxed_in": "r²SCAN", "starting_structure": "a calculated one from the Alexandria database"}, "ground_state": {"method": "r²SCAN", "program": "dft", "energy_above_hull_meV_per_atom": 86, "magnetic_order": "ferromagnetic", "kind_of_order_is_decided_in_this_method": false}, "notes_on_the_results": {"notes": ["By Löwdin's projections, Cu's d orbitals hold 9.68 electrons, and dxy + dx²−y² − (dxz + dyz)/2 − dz² is 0.00, with z along the axis of Vzz. These counts move charge from anions to cations, so they compare only between sites with like neighbours, and to about 0.03 electron. A positive imbalance makes Vzz more positive, but uneven p orbitals, which aren't counted, often outweigh it.", "Where the asymmetry is near 1, Vzz's sign and axis say little.", "The remaining notes are on the crystal's structure and ground state.", "The magnetic order is undecided, since the lowest states are too close to rank with confidence."]}, "run_times": {"this_property": ["r²SCAN single point with electric field gradients, 2 runs (14 atoms, spin-polarised): 33 s (324 k-points) and 73 s (640 k-points) on 16 vCPUs (AMD EPYC).", "r²SCAN single point (14 atoms, 320 k-points, spin-polarised): 57 s on 16 vCPUs (AMD EPYC).", "Together these used 43 vCPU-minutes."]}}